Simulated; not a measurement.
{"formula": "SrYbSi4N7", "space_group": "P6_3mc", "property": "electric field gradients and quadrupole couplings", "method": {"name": "r²SCAN", "program": "dft", "known_error": "In our tests on 74 crystals, none a known magnet or with a U, 83 quadrupole couplings lay typically 10% from the measured ones, but small ones can be far off, and in four salts with nearly degenerate d orbitals Fe's Mössbauer splittings were mostly 1.6 to 3 times too large."}, "notes": ["The gradients are for atoms at rest. Vzz is the tensor's principal value of largest size. A coupling is the size of eQVzz/h, for the isotope's tabulated quadrupole moment Q (Stone, IAEA, INDC(NDS)-0833, 2021). A site's number counts its element's sites in the structure's order.", "Spin–orbit coupling is left out, which can move the gradients at and beside Yb. In our tests it moved some heavy elements' by next to nothing, and Bi's in Bi₂Se₃ by over half.", "The gradients are those of the magnetic state, whose order, uneven filling of the orbitals or slight distortion can give a site a gradient or an asymmetry that the structure's symmetry forbids. Where it makes a site's atoms differ, the largest is given. An NQR line leaves out the hyperfine field of that order, which would split it.", "The remaining notes are on the crystal's structure and ground state.", "r²SCAN binds trivalent Yb too weakly, by about 0.6 eV for each Yb atom beyond its usual error, and divalent YbCl₂ by 0.4, in our tests against measurement. It also puts Yb's filled 4f levels too high, which narrows the gap of a compound of divalent Yb or closes it.", "Beside the open 4f shell of trivalent Ce, Eu or Yb, the gap in r²SCAN usually opens at the 4f levels, and was 4 to 8 times too narrow in our tests on five oxides.", "r²SCAN can choose the wrong magnetic order, or give one to a crystal that really has none."], "caution": "The crystal's structure or ground state is in some doubt; see the notes after the results.", "structure": {"cell": {"a": 5.981, "c": 9.756}, "sites": [["Sr", "2b", "1/3", "2/3", 0], ["Yb", "2b", "1/3", "2/3", 0.3707], ["Si", "2a", 0, 0, 0.4464], ["Si", "6c", 0.1737, 0.8263, 0.6804], ["N", "2a", 0, 0, 0.2556], ["N", "6c", 0.154, 0.846, 0.5065], ["N", "6c", 0.4893, 0.5107, 0.7337]], "relaxed_in": "r²SCAN", "starting_structure": "a calculated one from the Materials Project"}, "values": {"sites": {"Sr": {"Vzz_1e21_V_per_m2": -0.125, "asymmetry": 0.21, "isotope": "87Sr", "quadrupole_coupling_size_MHz": 0.924, "highest_NQR_line_MHz": 0.153}, "Yb": {"Vzz_1e21_V_per_m2": null}, "Si1": {"Vzz_1e21_V_per_m2": 3.98, "asymmetry": 0.03}, "Si2": {"Vzz_1e21_V_per_m2": 5.58, "asymmetry": 0.25}, "N1": {"Vzz_1e21_V_per_m2": -0.56, "asymmetry": 0.18, "Vzz_axis": "along c (towards a neighbouring Si)", "isotope": "14N", "quadrupole_coupling_size_MHz": 0.277, "highest_NQR_line_MHz": 0.221}, "N2": {"Vzz_1e21_V_per_m2": 2.53, "asymmetry": 0.15, "isotope": "14N", "quadrupole_coupling_size_MHz": 1.25, "highest_NQR_line_MHz": 0.986}, "N3": {"Vzz_1e21_V_per_m2": 3.14, "asymmetry": 0.17, "Vzz_axis": "at right angles to c", "isotope": "14N", "quadrupole_coupling_size_MHz": 1.55, "highest_NQR_line_MHz": 1.23}}}, "ground_state": {"method": "r²SCAN", "program": "dft", "energy_above_hull_meV_per_atom": 0, "magnetic_order": "ferromagnetic", "kind_of_order_is_decided_in_this_method": false}, "notes_on_the_results": {"notes": ["In 10²¹ V/m², Vzz comes out as −2.93 (asymmetry 0.51) at Yb. That isn't given as a value, since the f shell may be partly filled, and this calculation can't be relied on for which of its orbitals are filled.", "By Löwdin's projections, N1's p orbital along the axis of Vzz holds 1.48 electrons, and the two across it 1.47 each on average; N2's p orbital along the axis of Vzz holds 1.42 electrons, and the two across it 1.56 each on average; N3's p orbital along the axis of Vzz holds 1.40 electrons, and the two across it 1.56 each on average. These counts move charge from anions to cations, so they compare only between sites with like neighbours, and to about 0.03 electron. In our tests an imbalance of under 0.2 electron followed the gradient poorly.", "The remaining notes are on the crystal's structure and ground state.", "The magnetic order is undecided, since the lowest states are too close to rank with confidence.", "The gap depends on the order: in r²SCAN and on the same k-points, another state, with opposed spins and no net moment, has a gap that is 0.11 eV wider."]}, "run_times": {"this_property": ["r²SCAN single point with electric field gradients (26 atoms, 144 k-points, spin-polarised): 60 s on 16 vCPUs (AMD EPYC).", "r²SCAN single point (26 atoms, 144 k-points, spin-polarised): 1.8 min on 16 vCPUs (AMD EPYC).", "Together these used 45 vCPU-minutes."]}}